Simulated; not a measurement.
{"material": "amorphous Zr₈₄Al₁₆ oxide", "nominal_atomic_percent": {"Al": 5.48, "O": 65.75, "Zr": 28.77}, "how_its_cells_were_made": "The learned potential PET-MAD-S 1.6 cooled 6 melts of about 101 atoms (starting temperature 3400 to 4200 K) at 75 to 93 K/ps, with its pressure corrected to DFT's, to 45% of their starting temperature, and then to 300 K in a few ps. VASP, in r²SCAN+rVV10 without spin, then relaxed each glass's atoms and volume at 0 K. Springs kept the hot anions from pairing. So fast a quench leaves more disorder than a real glass has, and the composition may really crystallise or unmix.", "cell": "Number 1 of 6. One cell's values scatter about the glass's.", "atoms_in_the_cell": {"Al": 6, "O": 67, "Zr": 29}, "structure": {"method": "A learned potential's quench, last relaxed in r²SCAN+rVV10 by our DFT code.", "cubic_cell_side_angstrom": 10.887, "positions_angstrom": {"Al": [[3.9, 6.76, 0.28], [0.99, 3.72, 1.96], [9.33, 8.55, 9.52], [4.21, 4.33, 2.09], [6.0, 1.54, 2.62], [2.61, 3.23, 6.81]], "O": [[6.27, 1.22, 5.13], [2.26, 6.26, 1.07], [3.95, 7.95, 1.6], [9.25, 7.02, 1.72], [0.82, 7.89, 2.43], [9.76, 10.14, 8.88], [9.59, 6.52, 4.35], [8.46, 5.64, 7.08], [4.61, 5.11, 0.55], [9.12, 0.66, 0.58], [6.14, 9.26, 4.69], [8.92, 10.14, 2.8], [6.49, 1.43, 0.84], [3.99, 10.27, 6.06], [0.52, 2.49, 0.77], [6.87, 5.09, 9.93], [0.55, 2.49, 3.23], [6.14, 6.78, 5.4], [1.63, 5.75, 4.27], [3.42, 6.42, 9.49], [7.23, 5.33, 1.66], [4.32, 1.05, 3.16], [1.01, 3.39, 6.03], [9.69, 4.02, 8.46], [2.9, 4.21, 8.18], [3.66, 6.53, 6.32], [3.8, 8.31, 4.11], [0.85, 7.09, 9.4], [6.46, 10.68, 2.69], [9.03, 6.8, 9.98], [0.62, 0.16, 1.83], [2.7, 3.42, 2.12], [3.86, 8.57, 8.01], [0.56, 0.32, 6.85], [10.5, 8.85, 0.03], [2.23, 0.84, 4.38], [5.56, 3.24, 2.21], [0.66, 6.04, 6.95], [3.87, 3.32, 5.53], [5.19, 2.96, 9.98], [7.71, 8.84, 10.29], [0.02, 5.12, 2.17], [4.18, 5.51, 3.4], [3.23, 1.01, 0.63], [6.95, 0.12, 9.39], [6.85, 8.24, 1.86], [10.38, 1.54, 9.29], [9.64, 1.12, 4.59], [6.48, 8.44, 7.44], [5.42, 10.0, 0.35], [8.7, 8.78, 5.14], [5.67, 4.68, 7.49], [10.83, 5.01, 10.45], [7.89, 2.48, 7.06], [6.63, 4.2, 4.75], [1.38, 8.79, 7.27], [5.51, 7.44, 10.35], [4.43, 10.84, 8.81], [7.95, 2.73, 9.75], [9.45, 7.93, 7.73], [7.76, 1.8, 3.19], [8.86, 3.36, 1.37], [9.43, 3.95, 4.4], [2.86, 1.51, 6.97], [8.53, 10.78, 6.62], [1.8, 10.53, 9.56], [0.25, 9.27, 4.77]], "Zr": [[9.96, 3.17, 10.37], [7.57, 4.15, 8.18], [2.31, 7.08, 7.91], [2.57, 10.45, 7.75], [4.84, 0.99, 10.44], [8.97, 5.2, 2.71], [10.01, 8.44, 3.39], [0.28, 6.82, 0.6], [10.35, 9.52, 6.6], [0.61, 1.53, 5.27], [4.18, 1.18, 5.24], [10.25, 5.93, 8.55], [5.26, 9.02, 2.71], [5.66, 9.17, 9.22], [0.12, 5.18, 5.22], [7.47, 10.35, 0.85], [4.91, 5.11, 5.31], [6.8, 3.57, 0.52], [2.59, 7.05, 3.03], [4.52, 4.71, 9.18], [7.86, 2.76, 5.03], [0.17, 10.82, 10.57], [7.68, 10.56, 4.57], [2.29, 1.3, 2.32], [7.81, 7.38, 6.31], [4.73, 8.34, 6.02], [7.33, 6.9, 0.31], [8.52, 0.89, 8.43], [9.77, 1.39, 2.4]]}}, "density": {"method": "The volume that VASP's r²SCAN+rVV10 gave after the learned potential's quench.", "known_error": "It was 4% from the measured density (root mean square) in 45 oxide glasses and dense films.", "g_per_cm3": 4.99}, "thermal_conductivity": {"method": "Calculated by the harmonic theory of Allen and Feldman, in r²SCAN+rVV10 without spin, by our plane-wave PAW DFT code. That relaxed the cell's atoms again at its volume, to 0.003 eV/Å, and found its force constants by perturbation theory, at 500 eV and Γ. They were interpolated to 4×4×4 wavevectors, with the long-ranged forces of the Born charges. A mode's diffusivity sums its couplings to the others by the heat flux, and we gave that sum's delta function a Gaussian's standard deviation of 1.2 meV, which is four spacings of the lower half of the modes. The modes have Bose–Einstein statistics, and the structure is frozen at every temperature. Anharmonicity, the long free paths of sound waves, any electrons' heat and a film's interfaces are left out.", "known_error": "It usually reads low, and it failed its check on films. For about 55 bulk oxide glasses at room temperature, it gave a median 0.8 of the measured value, and 0.65 to 1.1 for eight in ten. About a quarter of those were measured as diffusivities, which we multiplied by our own heat capacities. For 19 oxide and nitride films the median was 0.8 too, but that range was 0.5 to 1.6, and it predicted the changes between one laboratory's films no better than assuming none. In–Zn and In–Ga–Zn oxides read 0.45 to 0.75, and no oxide of Hf or Zr could be checked. Other temperatures are nearly unchecked, and the cold values can be much lower still, as Si₃N₄'s was at 100 K.", "at_300_k_w_per_m_k": 1.01, "along_x_y_and_z_at_300_k_w_per_m_k": [1.01, 1.05, 0.976], "by_temperature_w_per_m_k": {"100 K": 0.481, "150 K": 0.687, "200 K": 0.835, "250 K": 0.939, "300 K": 1.01, "400 K": 1.11, "500 K": 1.16, "600 K": 1.19}}, "dielectric_response": {"method": "Perturbation theory in r²SCAN+rVV10 by our DFT code, on a shifted 2×2×2 mesh, with the ions' part from the harmonic modes at Γ. One soft mode can dominate that part in a cell.", "known_error": "These weren't themselves checked against measurements. In 356 oxide cells both constants were a median 2% above those of a method in VASP, whose static constant erred by about 25% against measured oxides. That one was 1.6 to 1.8 times too high for five of nine films with much La or Zr, and only 0.4 to 0.6 of the four highest measured constants, those of Nb₂O₅, SrTa₂O₆, LaLuO₃ and a bismuth borate.", "electronic_dielectric_constant": 4.29, "static_dielectric_constant": 18.4, "mean_born_charges_e": {"Al": 2.96, "O": -2.45, "Zr": 5.05}}, "run_times": ["r²SCAN+rVV10 relaxation, perturbation theory with a field and Allen–Feldman sums in our DFT code (102 atoms): 555 s on 16 vCPUs (AMD EPYC)."]}